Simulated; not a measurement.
{"film": "amorphous In–Ga–Zn oxide (In:Ga:Zn = 3:1:2)", "defect": "an oxygen vacancy", "method": "Plane-wave PAW DFT in VASP 6.6.1, with the potentials In_d, Ga_d_GW, Zn, O and H, at 450 eV, in a periodic amorphous cell of about 72 metal atoms, made self-consistent at the one k-point (¼, ¼, ¼). Each run begins with a rough one in PBEsol, which in a charged cell gives a BRMIX warning, as it starts from neutral atoms. Every run is a single point at a structure that r²SCAN relaxed in our DFT code, in a cell that a learned potential had quenched. A defect's structure is a minimum from a search about one site. It needn't be the lowest there, nor its charge the stable one. The cell has one defect for about 100 O, and a uniform background cancels any charge. Its O are matched to the perfect film's by the least movement, which also names any vacant site, and a distance from the defect is from the nearest of that site and its H. The O K edge is the absorption of X-rays by one O's 1s electron, in the dipole approximation, as the mean of three polarisations. The cell is made self-consistent, without spin, with a whole 1s electron or half of one taken from that O and from the cell, in the meta-GGA r²SCAN or LAK. With that density held, the empty levels are found at four special k-points. A line's energy is its level, plus the cost in total energy of the whole hole in the same functional, plus one constant for each method, which puts crystalline ZnO's highest peak at 537.6 eV, the median of seven published spectra, which span 1.1 eV. Lines are Gaussians, 1 eV wide at half height, and there are no vibrations or excitations of a second electron. Everything is for 528 to 548 eV. The edge is where the cross-section first reaches 0.25 Mb, the mean energy is weighted by it, and a peak is a maximum that stands out by 3% of the highest. An initial-state shift is the depth of r²SCAN's 1s level with no hole, less the mean in the perfect cell. For that, the levels of the half of the atoms that lie furthest from the defect are aligned with the perfect cell's. The O is the hydroxyl's, or at a vacancy the one within 4 Å whose level the vacancy changes most, up or down. It's compared with the O at the same site of the perfect film. A film's spectrum would be the mean over all its O. In, Ga and Zn count as bonded to O within 2.65, 2.35 and 2.5 Å, and to H within 2.45, 2.2 and 2.25, and H to O within 1.3.", "film's_making": "The film is modelled by 7 cubic, periodic and stoichiometric cells of 168 atoms, with no surface and no hydrogen of their own. A learned potential cooled each from a melt, at 10 K/ps from 1,900 to 700 K, at no pressure. 1 more of this film's cells was dropped for beginning to crystallise. r²SCAN relaxed the cells to zero pressure, though a cube keeps a shear stress of about 1 GPa, and aged them: it put a vacancy (neutral, and +2) or a proton at each O, or a hydride beside each metal atom, relaxed, undid that and relaxed again, and kept any form that was over 0.04 eV lower with no O–O or metal–metal bond. A wider search can still find lower ones. A sputtered or ALD film isn't made so, and its structure may differ.", "known_errors": "At three sites in r²SCAN with a whole hole, a 3×3×3 mesh in place of the four k-points changed the cross-section by 1% on average, and moved the edge and peaks by at most 0.1 eV, though a faint peak can come or go. No larger cell was tried, and no second code has repeated a spectrum.", "lab_check": "Six measured peaks of crystalline β-Ga₂O₃, In₂O₃ and Mg(OH)₂ were compared with our nearest ones. On the scale that we had fixed beforehand, from the highest peaks of ZnO and MgO, r²SCAN's with a whole hole were 1.0 eV off on average, or 30% of the peaks' spacing, which misses our bar of 15%. That matched different peaks of MgO, so after seeing the spectra we set the scale here on ZnO alone. On it the miss is 0.5 eV (15%) with a whole hole in either functional, which is no fresh test. Half a hole does as well on the oxides, but gives no separate first peak in the hydroxide. The heights weren't checked, and we found no measured spectrum of a film like these or of a defect.", "series": "O K edges: oxygen vacancies in amorphous In–Ga–Zn oxide (In:Ga:Zn = 3:1:2)", "cell": {"name": "cell 7, site 112", "atoms_with_no_defect": "In36 Ga12 Zn24 O96", "side_Å": 12.89, "film's_density_g/cm³": 6.19}, "charge": "0", "metals_about_the_vacant_site_in_the_perfect_film": "In3Ga", "atoms_within_4_Å_of_the_defect_or_described_below,_by_their_numbers_in_this_cell,_xyz_in_Å": "the vacant site: 0.00 0.00 0.00; In 3: 0.21 1.43 -0.19; Ga 37: -0.21 -1.37 1.20; In 22: -2.30 -0.05 -0.21; O 130: 0.38 -2.32 -0.43; In 19: 2.05 -1.06 -0.81; O 125: 1.77 0.94 -1.44; O 93: -0.25 0.07 2.67; O 88: -1.66 2.19 -0.92; O 104: 1.15 2.27 1.47; O 84: 2.52 -0.64 1.37; O 137: -1.84 -0.68 -2.20; Zn 54: -0.29 -1.78 -2.36; O 145: -2.06 -1.74 1.32; O 75: -2.58 1.31 1.49; O 90: 0.56 -2.52 2.43; O 136: 1.51 -1.36 -2.94; In 11: 1.71 0.88 3.06; Zn 49: -2.12 3.16 0.86", "about_this_form": ["In r²SCAN this form's highest filled level lies over the conduction edge or within 0.3 eV of it, so in a larger cell the band may take its electrons."], "O": "atom 130", "is": "the most changed O within 4 Å", "neighbours_(and_how_many_O_each_metal_has)": "Ga at 1.98 Å (4 O), Zn at 2.11 Å (4 O), In at 2.12 Å (5 O), Ga at 2.22 Å (5 O)", "from_the_defect_Å": 2.39, "in_the_perfect_film": "Ga at 1.99 Å (5 O), Ga at 2.02 Å (5 O), Zn at 2.12 Å (4 O), In at 2.25 Å (6 O)", "moved_from_there_Å": 0.23, "initial-state_shift_in_r²SCAN_eV": 0.35, "of_which_the_change_from_the_perfect_film_eV": 0.46, "absorption_in_the_perfect_film": {"cross-section_in_Mb_at_every_0.5_eV_from_528_eV": {"r²SCAN, whole hole": "0.00 0.00 0.00 0.00 0.00 0.01 0.05 0.13 0.25 0.42 0.61 0.74 0.90 1.09 1.07 0.96 0.89 0.82 0.75 0.76 0.74 0.64 0.60 0.59 0.61 0.65 0.59 0.50 0.44 0.40 0.39 0.36 0.35 0.36 0.37 0.41 0.47 0.48 0.40 0.32 0.26", "r²SCAN, half a hole": "0.00 0.00 0.00 0.00 0.02 0.04 0.10 0.17 0.26 0.42 0.56 0.66 0.85 1.05 1.06 1.02 1.05 0.99 0.92 0.93 0.89 0.81 0.76 0.76 0.85 0.87 0.78 0.66 0.57 0.52 0.48 0.45 0.44 0.43 0.46 0.52 0.56 0.53 0.44 0.36 0.31", "LAK, whole hole": "0.00 0.00 0.00 0.00 0.00 0.02 0.06 0.14 0.26 0.43 0.61 0.72 0.88 1.07 1.08 0.99 0.88 0.76 0.70 0.71 0.69 0.59 0.56 0.57 0.59 0.62 0.57 0.49 0.43 0.40 0.39 0.37 0.36 0.37 0.38 0.42 0.48 0.47 0.39 0.30 0.25"}, "peaks_in_eV_(and_Mb)": {"r²SCAN, whole hole": "534.7 (1.11), 540.5 (0.65), 546.2 (0.49)", "r²SCAN, half a hole": "534.7 (1.08), 536.0 (1.05), 540.3 (0.88), 546.0 (0.56)", "LAK, whole hole": "534.7 (1.09), 540.5 (0.62), 546.2 (0.49)"}, "edge_eV": {"r²SCAN, whole hole": 531.99, "r²SCAN, half a hole": 531.95, "LAK, whole hole": 531.95}, "mean_energy_eV": {"r²SCAN, whole hole": 538.68, "r²SCAN, half a hole": 538.95, "LAK, whole hole": 538.67}}, "absorption_with_the_defect": {"cross-section_in_Mb_at_every_0.5_eV_from_528_eV": {"r²SCAN, whole hole": "0.00 0.00 0.00 0.00 0.01 0.05 0.16 0.39 0.61 0.66 0.68 0.72 0.74 0.77 0.82 0.80 0.69 0.69 0.72 0.77 0.79 0.73 0.66 0.59 0.54 0.54 0.54 0.50 0.43 0.36 0.35 0.35 0.35 0.37 0.41 0.46 0.49 0.41 0.34 0.31 0.29", "r²SCAN, half a hole": "0.00 0.00 0.00 0.01 0.05 0.12 0.27 0.51 0.66 0.69 0.72 0.77 0.81 0.88 0.94 0.84 0.77 0.78 0.87 0.93 0.88 0.84 0.82 0.77 0.74 0.75 0.72 0.62 0.50 0.45 0.44 0.42 0.43 0.45 0.51 0.57 0.53 0.45 0.39 0.34 0.32", "LAK, whole hole": "0.00 0.00 0.00 0.00 0.01 0.06 0.20 0.43 0.60 0.63 0.66 0.70 0.73 0.77 0.81 0.76 0.66 0.67 0.68 0.73 0.73 0.67 0.63 0.57 0.52 0.51 0.52 0.49 0.42 0.36 0.36 0.36 0.35 0.37 0.41 0.47 0.47 0.38 0.32 0.29 0.27"}, "peaks_in_eV_(and_Mb)": {"r²SCAN, whole hole": "535.2 (0.83), 537.8 (0.79), 545.8 (0.49)", "r²SCAN, half a hole": "534.9 (0.95), 537.5 (0.93), 545.5 (0.57)", "LAK, whole hole": "535.1 (0.81), 537.7 (0.74), 545.7 (0.49)"}, "edge_eV": {"r²SCAN, whole hole": 531.22, "r²SCAN, half a hole": 530.95, "LAK, whole hole": 531.13}, "mean_energy_eV": {"r²SCAN, whole hole": 538.47, "r²SCAN, half a hole": 538.52, "LAK, whole hole": 538.44}}, "change_from_the_perfect_film_eV": {"edge": {"r²SCAN, whole hole": -0.76, "r²SCAN, half a hole": -1.0, "LAK, whole hole": -0.83}, "mean energy": {"r²SCAN, whole hole": -0.21, "r²SCAN, half a hole": -0.43, "LAK, whole hole": -0.23}}, "run_times": ["r²SCAN ground state, with core levels and field gradients, in VASP, 2 runs (167 to 168 atoms): 721 to 832 s each on 16 vCPUs (AMD EPYC).", "r²SCAN single point with a core hole, and its absorption at that density, in VASP, 2 runs (167 to 168 atoms): 1,653 to 2,127 s each on 16 vCPUs (AMD EPYC).", "r²SCAN single point with half a core hole, and its absorption at that density, in VASP, 2 runs (167 to 168 atoms): 2,640 to 5,704 s each on 16 vCPUs (AMD EPYC, Intel Xeon).", "LAK single point with a core hole, and its absorption at that density, in VASP, 2 runs (167 to 168 atoms): 2,811 to 2,990 s each on 16 vCPUs (AMD EPYC).", "LAK ground state, with core levels and field gradients, in VASP, 2 runs (167 to 168 atoms): 499 to 786 s each on 16 vCPUs (AMD EPYC, Intel Xeon)."]}